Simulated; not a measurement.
{"formula": "Sc2CoPt3Si4", "space_group": "P-4m2", "property": "relaxed structure and formation energy", "method": {"name": "r²SCAN", "program": "dft", "known_error": "On magnetic metals in our tests, it missed measured formation enthalpies by 0.08 eV per atom and volumes by 2% on average. Its competing phases and elements may have used any of our builds. Put on one zero, their energies agreed within 0.13 meV per atom in nine of ten, but about one magnetic run in fifty ended in another state."}, "notes": ["A learned potential took the relaxation's first steps, and DFT finished it. No distortion of lower symmetry was looked for, except any that an order of spins or orbitals brings, so the crystal may be unstable against one.", "The values with spin–orbit coupling rest on a further run, with no atom moved and the spins started along c. All the others leave it out.", "The hull is built from a list of measured and predicted phases of these elements, in the same method. Most of those were relaxed by a learned potential and then loosely by DFT, which in a few left the potential's cell as it was.", "In our tests the cohesive energies of 22 transition metals missed by 0.4 eV per atom on average, and a compound carries its elements' errors in proportion.", "The states at the Fermi level are averaged over about 0.1 eV.", "A label such as Pt1 counts that element's sites, in the structure's order.", "The formation energy is relative to hcp Sc (ferromagnetic in r²SCAN, unlike the real metal; the moments lower that metal by about 40 meV per Sc atom), ferromagnetic fcc Co (lower in r²SCAN than its usual form), fcc Pt and diamond Si.", "Our list of phases has no other structure of this formula, so none was compared.", "r²SCAN puts the magnetic metals Cr, Fe and Co too low in energy beside many of their compounds, so one that has been made can seem unstable, most of all where that element is among its competing phases. In our tests, the formation energies of CoSb, Co₂P, Zr₂Co, HfCo₂, FeGe, FeSi and Cr₃Si lay about 0.1 to 0.2 eV per atom above measured ones, but those of Pt's alloys with Cr or Fe (CrPt₃, FePt, FePt₃ and Fe₃Pt) lay about as far below."], "caution": "Some of these results are doubtful; see the notes after them.", "values": {"formation_energy_eV_per_atom": -0.957, "energy_above_hull_meV_per_atom": 60, "cohesive_energy_eV_per_atom": 5.81, "band_gap_eV": 0.0, "states_at_fermi_level_per_eV_per_atom": 0.43, "unenhanced_sommerfeld_coefficient_mJ_per_K2_per_mol_of_atoms": 1.01, "density_g_per_cm3": 9.03, "volume_Å3_per_atom": 15.56, "magnetic_order": "antiferromagnetic", "kind_of_order_is_decided_in_this_method": true, "net_moment_μB_per_formula_unit": 0.0, "formation_energy_with_spin_orbit_eV_per_atom": -0.956, "band_gap_with_spin_orbit_eV": 0.0, "states_at_fermi_level_with_spin_orbit_per_eV_per_atom": 0.45, "dimensions_of_bonding": 3, "is_polar": false, "nearest_neighbours_Å": {"Pt–Si": 2.36, "Co–Si": 2.38, "Sc–Si": 2.91}, "neighbours": {"Sc": "8 Si (4 at 2.91 and 4 at 3.42 Å), 6 Pt (4 at 3.05 and 2 at 3.07 Å) and 2 Co at 3.07 Å", "Co": "4 Si at 2.38 Å, 4 Pt at 2.73 Å and 4 Sc at 3.07 Å [distorted cuboctahedron]", "Pt1": "4 Si at 2.38 Å, 4 Co at 2.73 Å and 4 Sc at 3.07 Å [distorted cuboctahedron]", "Pt2": "5 Si (1 at 2.36 and 4 at 2.42 Å) and 4 Sc at 3.05 Å", "Si1 and Si2": "4 Pt at 2.42 Å, 4 Si at 2.73 Å and 4 Sc at 3.42 Å", "Si3": "3 Pt (1 at 2.36 and 2 at 2.38 Å), 2 Co at 2.38 Å and 4 Sc at 2.91 Å"}, "shortest_distances_of_other_pairs_Å": {"Sc–Sc": 3.87, "Co–Co": 3.87, "Pt–Pt": 3.87}, "lowest_mixture_of_other_formulas": [{"formula": "Sc5Pt9Si7", "space_group": "P-6", "share_of_atoms": 0.525, "formation_energy_eV_per_atom": -1.187, "structure_is_from": "the Materials Project"}, {"formula": "ScPtSi", "space_group": "Pnma", "share_of_atoms": 0.225, "formation_energy_eV_per_atom": -1.272, "structure_is_from": "the Materials Project"}, {"formula": "CoSi2", "space_group": "Fm-3m", "share_of_atoms": 0.15, "formation_energy_eV_per_atom": -0.401, "structure_is_from": "the Materials Project"}, {"formula": "CoSi", "space_group": "P2_13", "share_of_atoms": 0.1, "formation_energy_eV_per_atom": -0.479, "structure_is_from": "the Materials Project"}], "energy_above_that_mixture_meV_per_atom": 60}, "structure": {"cell": {"a": 3.866, "c": 10.413}, "sites": [["Sc", "2g", 0, 0.5, 0.2295], ["Co", "1a", 0, 0, 0], ["Pt", "1b", 0.5, 0.5, 0], ["Pt", "2g", 0, 0.5, 0.6401], ["Si", "1c", 0.5, 0.5, 0.5], ["Si", "1d", 0, 0, 0.5], ["Si", "2g", 0, 0.5, 0.8668]], "relaxed_in": "r²SCAN", "before_relaxation": {"source": "a calculated one from the Alexandria database", "space_group": "P-4m2", "cell": {"a": 3.872, "c": 10.52}, "sites": [["Sc", "2g", 0, 0.5, 0.2284], ["Co", "1a", 0, 0, 0], ["Pt", "1b", 0.5, 0.5, 0], ["Pt", "2g", 0, 0.5, 0.6417], ["Si", "1c", 0.5, 0.5, 0.5], ["Si", "1d", 0, 0, 0.5], ["Si", "2g", 0, 0.5, 0.8668]]}}, "notes_on_the_results": {"notes": ["Only some starts reach its moments, and DFT often gives such a metal moments that the real one lacks, so this one's may not be real."]}, "run_times": {"relaxation_and_ground_state": ["The learned potential PET-OMat, first guess at the structure, which DFT may not use (10 atoms): 15 s on 4 vCPUs (Intel Xeon).", "r²SCAN single point, 14 runs: from 9 s (10 atoms, 196 k-points, light settings) to 56 s (20 atoms, 98 k-points, spin-polarised, light settings) on 4 vCPUs (AMD EPYC), summing to 5.6 min.", "r²SCAN single point, 4 runs (spin-polarised): from 23 s (20 atoms, 128 k-points, light settings) to 1.7 min (20 atoms, 300 k-points) on 16 vCPUs, summing to 3.2 min.", "r²SCAN relaxation, 7 runs (5 steps): from 14 s (10 atoms, 588 k-points) to 2.3 min (20 atoms, 120 k-points, spin-polarised) on 16 vCPUs, summing to 5.4 min.", "r²SCAN single point with band energies (20 atoms, 300 k-points, bands at 162 k-points, spin-polarised): 95 s on 16 vCPUs (AMD EPYC).", "r²SCAN single point with density of states (20 atoms, 72 k-points, 576-point k-mesh for the density of states, spin-polarised): 50 s on 16 vCPUs (AMD EPYC).", "r²SCAN+SOC single point with density of states (20 atoms, 72 k-points, 576-point k-mesh for the density of states): 1.7 min on 16 vCPUs (AMD EPYC).", "Together these used 3.8 vCPU-hours."]}}